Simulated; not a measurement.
{"formula": "Tl2FeSnF6", "space_group": "Pmmn", "property": "magnetic ground state among collinear orders", "method": {"name": "r²SCAN+U (U = 2.5 eV on Fe)", "program": "dft", "known_error": "On oxides and halides with a U in our tests, it told rightly whether a magnet has a net moment or is an antiferromagnet in 158 of 184, missed measured ordered moments by 0.3 μB on average, and gave an order to 10 of 11 that really have none. Its competing phases and elements may have used any of our builds. Put on one zero, their energies agreed within 0.13 meV per atom in nine of ten, but about one magnetic run in fifty ended in another state."}, "notes": ["The moments are spins alone, and a site's is that within a sphere whose radius is about 0.4 of its atom's shortest bond.", "A label such as F3 counts that element's sites, in the structure's order.", "The values with spin–orbit coupling rest on a further run, with no atom moved and the spins started along c. All the others leave it out.", "In our tests on five chlorides and bromides, the gap in r²SCAN with a U was up to 1.5 eV too narrow. We have tested no fluoride, whose gap may be several eV too narrow.", "With spin–orbit coupling a gap in r²SCAN+U is usually too narrow, so it needn't be nearer the real one than the gap without."], "caution": "Some of these results are doubtful; see the notes after them.", "values": {"magnetic_order": "antiferromagnetic", "kind_of_order_is_decided_in_this_method": true, "net_moment_μB_per_formula_unit": 0.0, "site_moments_μB": {"Fe": [3.44, -3.44], "F3": [0.04, -0.04]}, "with_spin_orbit": {"sizes_of_spin_moments_μB": {"Fe": 3.44}}, "without_it_on_the_same_k_points": {"sizes_of_spin_moments_μB": {"Fe": 3.44}}, "list_of_orders": [{"order": "the ground state's order (spins opposed in half of the Fe–Fe pairs at 5.83 Å, none at 6.04 Å, half at 6.84 Å and all at 7.05 Å)", "energy_meV_per_magnetic_atom": -0.8}, {"order": "spins opposed in none of the Fe–Fe pairs at 5.83 Å, none at 6.04 Å, all at 6.84 Å and all at 7.05 Å", "energy_meV_per_magnetic_atom": -0.7}, {"order": "spins opposed in half of the Fe–Fe pairs at 5.83 Å, all at 6.04 Å, half at 6.84 Å and none at 7.05 Å", "energy_meV_per_magnetic_atom": -0.6}, {"order": "spins opposed in all of the Fe–Fe pairs at 5.83 Å, none at 6.04 Å, none at 6.84 Å and all at 7.05 Å", "energy_meV_per_magnetic_atom": -0.5}, {"order": "parallel spins", "energy_meV_per_magnetic_atom": 0}]}, "structure": {"origin_choice": 2, "cell": {"a": 6.039, "b": 8.486, "c": 7.052}, "sites": [["Tl", "4e", 0.25, 0.5231, 0.2639], ["Fe", "2a", 0.25, 0.25, 0.8148], ["Sn", "2b", 0.25, 0.75, 0.7689], ["F", "4e", 0.25, 0.0032, 0.8535], ["F", "4f", -0.008, 0.25, 0.0185], ["F", "4f", 0.0075, 0.25, 0.6206]], "relaxed_in": "r²SCAN+U (U = 2.5 eV on Fe)", "starting_structure": "a calculated one from the Alexandria database"}, "ground_state": {"method": "r²SCAN+U", "program": "dft", "energy_above_hull_meV_per_atom": 62}, "notes_on_the_results": {"notes": ["By their coarse meshes of k-points, the list's energies can be several meV off.", "The lowest orders that were compared lie within 1 meV per magnetic atom of each other, so in this method the crystal would order only below about 10 K, if at all, unless other pairs of spins couple more strongly.", "The crystal's relaxation moved far from the starting structure.", "Spins are opposed in half of the Fe–Fe pairs at 5.83 Å and in none at 6.04 Å.", "This is the lowest state found from 14 collinear starts. The list's distances and energies, per Fe, are from rougher runs with fewer k-points, on the structure relaxed from parallel spins. With the full k-points, and relaxed only where that promised a gain, this state lies 0.7 meV per Fe below parallel spins. Relaxing this order promised next to no gain, so its structure is the one to which the parallel start relaxed. The list leaves out further states, from −0.4 up.", "The electrons with a U may settle in several states, and this is the lowest that a search found in this cell.", "The ground state's band edges weren't searched for again with spin–orbit coupling, so its gap with that may be too wide."]}}